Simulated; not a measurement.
{"formula": "Co3Ir", "space_group": "Pm-3m", "property": "magnetic ground state among collinear orders", "method": {"name": "r²SCAN", "program": "dft", "known_error": "On metals of V to Ni other than oxides and halides in our tests, it told rightly whether a magnet has a net moment or is an antiferromagnet in 82 of 96, made strong magnets' net moments 14% too large on average, and gave moments to 13 of 22 that have no magnetic order. Its competing phases and elements may have used any of our builds. Put on one zero, their energies agreed within 0.13 meV per atom in nine of ten, but about one magnetic run in fifty ended in another state."}, "notes": ["The moments are spins alone, and a site's is that within a sphere whose radius is about 0.4 of its atom's shortest bond.", "The values with spin–orbit coupling rest on a further run, with no atom moved and the spins started along c. All the others leave it out.", "Moments that are too large can reverse the polarisation's sign, as they do in iron.", "r²SCAN puts the magnetic metals Cr, Fe and Co too low in energy beside many of their compounds, so one that has been made can seem unstable, most of all where that element is among its competing phases.", "In our tests r²SCAN made most magnetic metals' net moments too large, a few by over half. A weak moment can be several times too large, and even a large one may not be real.", "The magnetic orders were compared without spin–orbit coupling, which is strong on Ir, and can change which is lowest."], "caution": "Some of these results are doubtful; see the notes after them.", "structure": {"cell": {"a": 3.639}, "sites": [["Co", "3c", 0, 0.5, 0.5], ["Ir", "1a", 0, 0, 0]], "relaxed_in": "r²SCAN", "starting_structure": "a calculated one from the Materials Project"}, "values": {"magnetic_order": "ferromagnetic", "kind_of_order_is_decided_in_this_method": true, "net_moment_μB_per_formula_unit": 6.99, "magnetisation_T": 1.69, "site_moments_μB": {"Co": 2.14, "Ir": 0.84}, "spin_polarisation_at_fermi_level_percent": -55, "with_spin_orbit": {"sizes_of_spin_moments_μB": {"Co": 2.13, "Ir": 0.81}, "net_spin_moment_μB_per_formula_unit": 6.92}, "without_it_on_the_same_k_points": {"sizes_of_spin_moments_μB": {"Co": 2.14, "Ir": 0.84}, "net_spin_moment_μB_per_formula_unit": 6.99}, "list_of_orders": [{"order": "parallel spins", "energy_meV_per_magnetic_atom": 0}, {"order": "spins opposed in 1/4 of the Co–Co pairs at 2.57 Å, 1/4 of the Co–Ir pairs at 2.57 Å and half of the Co–Co pairs at 3.64 Å (0.4 μB on Ir)", "energy_meV_per_magnetic_atom": 145}, {"order": "spins opposed in 1/3 of the Co–Co pairs at 2.57 Å and 1/3 at 3.64 Å (0.1 μB on Ir)", "energy_meV_per_magnetic_atom": 176}]}, "ground_state": {"method": "r²SCAN", "program": "dft", "energy_above_hull_meV_per_atom": 18}, "notes_on_the_results": {"notes": ["By their coarse meshes of k-points, the list's energies can be several meV off.", "The polarisation is averaged over about 0.1 eV, and is negative since it favours the minority spin.", "This is the lowest state found from 11 collinear starts. The list's distances and energies, per Co, are from rougher runs with fewer k-points, on the structure relaxed from parallel spins. With the two compared states relaxed and with the full k-points, the best other state of short period (spins opposed in 1/3 of the Co–Co pairs at 2.57 Å, 1/3 of Co–Ir at 2.57 Å and 1/3 of Co–Co at 3.64 Å) lies 148 meV per Co higher. An order that turns over less often, as with two layers up and two down, or unevenly, as with one spin in four, lies closer to parallel spins, at +120 meV per Co with the full k-points, but isn't counted as the best other state. The list leaves out further states, from +217 up.", "The best other state has relaxed into a structure that differs from the ground state's by a strain of up to 1.5% and shifts of up to 0.10 Å. A start with parallel spins that is relaxed from there reaches no clearly lower form."]}}